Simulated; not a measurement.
{"material": "amorphous Co₈₇P₁₃", "nominal_atomic_percent": {"Co": 87.0, "P": 13.0}, "how_its_cells_were_made": "The learned potential PET-OMat-S 1.0 cooled 4 melts of about 100 atoms (starting temperature 1600 to 1800 K) at 18 to 20 K/ps, with its pressure corrected to DFT's, to 45% of their starting temperature, and then to 300 K in a few ps. VASP, in r²SCAN at one k-point, with collinear spin from a ferromagnetic start, then relaxed each glass's atoms and volume at 0 K. So fast a quench leaves more disorder than a real glass has, and the composition may really crystallise or unmix.", "cell": "Number 3 of 4. One cell's values scatter about the glass's.", "atoms_in_the_cell": {"Co": 87, "P": 13}, "structure": {"method": "A learned potential's quench, relaxed in r²SCAN by VASP.", "cubic_cell_side_angstrom": 10.296, "positions_angstrom": {"Co": [[1.21, 3.37, 2.09], [1.61, 2.06, 0.05], [10.27, 7.22, 2.59], [0.15, 2.04, 6.29], [5.16, 5.67, 4.36], [5.37, 3.55, 10.18], [8.15, 6.21, 7.22], [9.83, 0.76, 9.55], [5.88, 6.57, 0.59], [8.4, 7.76, 4.49], [8.21, 0.7, 3.34], [6.12, 10.09, 6.94], [5.02, 5.76, 8.57], [5.74, 8.04, 3.63], [5.14, 8.75, 1.18], [8.65, 2.26, 8.14], [0.56, 3.11, 8.38], [6.14, 7.5, 5.92], [1.3, 4.65, 10.01], [9.59, 8.98, 0.8], [7.84, 10.2, 8.64], [4.25, 8.15, 7.35], [7.53, 4.48, 0.94], [6.88, 6.28, 2.72], [1.4, 0.7, 8.14], [5.56, 1.01, 0.57], [3.49, 4.24, 5.59], [7.6, 8.7, 2.33], [5.94, 0.05, 2.67], [6.11, 4.82, 6.42], [2.65, 8.02, 0.89], [0.52, 8.8, 8.82], [0.36, 5.76, 7.9], [9.97, 5.96, 5.33], [2.53, 2.45, 7.08], [7.04, 4.02, 8.48], [6.81, 2.54, 6.57], [4.75, 9.81, 5.07], [10.16, 7.75, 6.78], [2.46, 0.2, 4.98], [8.92, 5.43, 3.28], [8.85, 7.67, 8.99], [3.27, 4.25, 3.06], [2.08, 2.57, 4.56], [8.8, 2.95, 2.48], [2.0, 6.59, 6.32], [8.12, 8.7, 6.83], [8.81, 4.02, 6.42], [3.72, 2.69, 1.33], [4.14, 1.49, 3.36], [1.86, 5.76, 1.79], [8.42, 6.77, 0.93], [1.35, 10.03, 0.28], [8.38, 0.64, 6.07], [5.25, 9.78, 9.13], [1.41, 9.53, 2.55], [0.82, 8.42, 4.72], [0.21, 0.78, 4.26], [3.73, 0.26, 7.21], [9.18, 4.92, 9.34], [9.96, 4.99, 1.36], [2.29, 6.98, 8.82], [1.11, 4.22, 6.22], [6.42, 2.45, 2.21], [6.14, 1.64, 8.57], [3.77, 9.23, 3.04], [4.68, 3.37, 7.75], [0.47, 6.95, 0.08], [2.06, 8.91, 6.85], [3.67, 5.41, 0.37], [1.64, 5.55, 4.17], [7.15, 3.92, 4.18], [7.24, 8.81, 0.09], [3.4, 0.22, 1.11], [6.34, 1.47, 4.59], [5.38, 4.59, 2.07], [3.58, 7.66, 4.92], [3.74, 1.44, 9.22], [4.16, 6.67, 2.43], [7.98, 0.63, 1.0], [10.21, 1.07, 1.75], [2.93, 9.35, 9.11], [4.38, 1.89, 5.78], [10.29, 3.67, 4.19], [2.7, 4.84, 7.89], [9.59, 2.89, 0.24], [6.47, 7.87, 8.33]], "P": [[5.07, 3.37, 4.16], [7.4, 2.46, 10.23], [7.05, 9.55, 4.82], [7.23, 6.01, 9.31], [0.11, 10.01, 6.37], [2.05, 1.35, 2.61], [4.32, 7.6, 9.67], [2.21, 7.55, 3.14], [3.17, 3.52, 9.54], [7.54, 5.86, 5.08], [4.29, 6.1, 6.49], [9.61, 9.3, 3.14], [8.59, 2.37, 4.79]]}}, "density": {"method": "The volume that VASP's r²SCAN gave after the learned potential's quench.", "known_error": "Against 31 measured amorphous metals it was 3% high on average, and its root-mean-square error in a change was 9%.", "g_per_cm3": 8.41}}